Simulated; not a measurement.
{"formula": "La2MgCBi", "space_group": "P4/mmm", "property": "orbital make-up of the electronic states", "method": {"name": "r²SCAN+rVV10, with Löwdin's projections of the states", "program": "our DFT code", "known_error": "In our tests on 61 crystals, our DFT code and VASP agreed within 0.05 eV on a centre and 1 point on a share nine times in ten, but another choice of orbitals often changes a share by 10 to 60% of itself, and typically moves a centre by 0.1 eV, or by 0.3 for an early metal's d and 0.7 for a metal's p."}, "notes": ["Our DFT code projects the states on free atoms' orbitals, made orthogonal by Löwdin's method, and our own script averages over energy, so counts and shares are approximate.", "A shell's centre is the mean energy of the middle 80% of its filled states, over all its element's atoms, and its marks are the means around their 10% and 90% points. Its count includes its share of the bonds, so a formally empty shell has one too.", "Energies are from the Fermi level, and states are counted down to −12 eV, or −17 for La 5d, C 2p, Bi 6s and Bi 6p. A shell may have gaps between its marks, so its centre is a mean and needn't be a level. Weight in a distant band can pull a mark far out, and the centre too.", "Densities of states are of both spins, and are converged to about 5%, except beside narrow peaks and in dips. Those at the Fermi level are averaged over about 0.1 eV, so beside a steep edge they take in its tail.", "The rest of the states lies in shells that aren't named, such as most elements' outer s, or in no orbital, as between the atoms. Most metals' empty p shells aren't projected on, so their neighbours' counts and shares take in part of that weight.", "The d shell of La is wide enough to take in part of the neighbours' states, so its weight in the filled states and at the Fermi level can be too high.", "The f shell of La is empty in the free atom, so its count is mixed in from other states, and its weight in the filled states and at the Fermi level depends much on the projection.", "These states are calculated without spin–orbit coupling, which would split Bi 6p."], "structure": {"cell": {"a": 5.324, "c": 4.443}, "sites": [["La", "2e", 0, 0.5, 0.5], ["Mg", "1a", 0, 0, 0], ["C", "1b", 0, 0, 0.5], ["Bi", "1c", 0.5, 0.5, 0]], "relaxed_in": "r²SCAN+rVV10", "starting_structure": "a calculated one from the Alexandria database"}, "values": {"filled_shells": {"La 5d": {"electrons_per_atom": 2.1, "centre_eV": null, "lower_mark_eV": null, "upper_mark_eV": -0.5}, "La 4f": {"electrons_per_atom": 0.2, "centre_eV": -1.74, "lower_mark_eV": -4.7, "upper_mark_eV": -0.3}, "C 2p": {"electrons_per_atom": 3.5, "centre_eV": -2.25, "lower_mark_eV": -4.1, "upper_mark_eV": -1.0}, "Bi 6s": {"electrons_per_atom": 1.6, "centre_eV": -11.16, "lower_mark_eV": -11.4, "upper_mark_eV": -10.7}, "Bi 6p": {"electrons_per_atom": 3.7, "centre_eV": -2.74, "lower_mark_eV": -3.9, "upper_mark_eV": -1.8}}, "states_at_the_fermi_level_per_eV_per_atom": 0.37, "mean_states_per_eV_per_atom_in_ranges_from_the_fermi_level": {"−1.5 to 0 eV": 0.34, "−0.3 to 0 eV": 0.32, "0 to 0.3 eV": 0.49, "0 to 1.5 eV": 0.81}, "shares_at_the_fermi_level_percent": {"La 5d": 60, "La 4f": 10, "C 2p": 10, "Bi 6p": 4, "Bi 6s": 1, "the rest": 15}, "states_at_the_fermi_level_per_eV_per_atom_of_its_element": {"La 5d": 0.56, "La 4f": 0.096, "C 2p": 0.18, "Bi 6s": 0.013, "Bi 6p": 0.071}}, "ground_state": {"method": "r²SCAN+rVV10", "program": "our DFT code", "energy_above_hull_meV_per_atom": 95, "magnetic_order": "none"}, "notes_on_the_results": {"notes": ["Part of La 5d lies far down, among the s bands, which pull its lower mark down to −7.9 eV, and can pull its centre too, which comes out at −2.66 eV, so neither is given as a value.", "Within 1.5 eV of the Fermi level the density of states, per eV and atom and averaged over about 0.1 eV, is highest (1.14) at the upper end of that range. Within 1.5 eV of the Fermi level it is lowest (0.21) at −0.40 eV."]}, "run_times": {"this_property": ["Our DFT code, r²SCAN+rVV10 single point with density of states (5 atoms, 392 k-points, 2,535-point k-mesh for the density of states): 7 s on 16 vCPUs (AMD EPYC)."]}}